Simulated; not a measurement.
{"formula": "Mn5SnCl12", "space_group": "C2/m", "property": "effective masses", "method": {"name": "r²SCAN+U+rVV10 without spin–orbit coupling or phonons, as the bare bands' conductivity masses, averaged over each edge's carriers at 300 K", "program": "The DFT code and BoltzTraP2 26.3.1"}, "notes": ["The layers lie in the ab plane.", "A carrier's mass is the harmonic mean over directions.", "The distance to the next band is the least at one k-point, among the states within 0.1 eV of the edge.", "A density-of-states mass is that of one band with both spins which would hold as many carriers.", "The moments are held in their order, which a real crystal may have lost at 300 K. Another order, even of nearly the same energy, can halve or double a heavy mass.", "Values are capped at 50 mₑ. A heavier mass is only rough, and the interpolation's noise can make it far too light.", "The calculated cell is nearly 3 copies of a smaller one. That folds the bands, so the next band can be the same one, brought from another wavevector.", "These masses can depend strongly on the U, and with the same U two codes differed by a quarter in one of our tests. Real carriers in such a crystal may hop as small polarons, which are left out.", "The remaining notes are on the crystal's structure and ground state.", "In our tests on five chlorides and bromides, the gap in r²SCAN with a U was up to 1.5 eV too narrow.", "r²SCAN+U+rVV10 can choose the wrong magnetic order, or give one to a crystal that really has none."], "caution": "Some of these results are doubtful; see the notes after them.", "values": {"electron_mass_mₑ": 2.0, "electron_masses_by_direction_mₑ": {"along b": 1.4, "along a": 1.4, "normal to the ab plane": "over 50"}, "electron_mass_within_layers_mₑ": 1.4, "electron_density_of_states_mass_mₑ": 3.8, "effective_density_of_conduction_states_at_300_K_per_cm3": 1.8e+20, "distance_to_the_next_conduction_band_of_its_spin_eV": 0.0, "distance_to_the_conduction_bottom_of_the_other_spin_eV": 0.27, "hole_mass_mₑ": 7.7, "hole_masses_by_direction_mₑ": {"at 3° from a": 5.6, "along b": 5.7, "at 3° from the normal to the ab plane": 31}, "hole_mass_within_layers_mₑ": 5.6, "hole_density_of_states_mass_mₑ": 7.2, "effective_density_of_valence_states_at_300_K_per_cm3": 4.8e+20, "distance_to_the_next_valence_band_of_its_spin_eV": 0.51, "distance_to_the_valence_top_of_the_other_spin_eV": 0.08}, "structure": {"cell": {"a": 6.541, "b": 11.327, "c": 11.808, "beta": 100.64}, "sites": [["Mn", "2a", 0, 0, 0], ["Mn", "4g", 0, 0.3336, 0], ["Mn", "4h", 0, 0.1667, 0.5], ["Sn", "2d", 0, 0.5, 0.5], ["Cl", "4i", 0.1751, 0, 0.6261], ["Cl", "4i", 0.3735, 0, 0.1181], ["Cl", "8j", 0.1285, 0.1663, 0.8843], ["Cl", "8j", 0.2255, 0.3165, 0.6261]], "relaxed_in": "r²SCAN+U+rVV10 (U = 1.7 eV on Mn)", "starting_structure": "a calculated one from the Alexandria database"}, "ground_state": {"method": "r²SCAN+U+rVV10", "program": "dft", "energy_above_hull_meV_per_atom": 27, "magnetic_order": "ferrimagnetic", "kind_of_order_is_decided_in_this_method": false}, "notes_on_the_results": {"notes": ["Electrons: 1.36 mₑ along b, 1.37 along a and 64 normal to the ab plane, with a harmonic mean of 2.02. Within the layers the mass runs from 1.36 mₑ along b to 1.37 along a, with a harmonic mean of 1.36. Their density-of-states mass, that of one band with both spins which would hold as many carriers as all their valleys do, is 3.78 mₑ. At the edge's own wavevector, the next band of its spin lies 0.47 eV higher. Among the states within 0.1 eV of the edge, that vertical distance falls to zero. The other spin's edge lies about 0.27 eV higher.", "The remaining notes are on the crystal's structure and ground state.", "The magnetic order is undecided, since the lowest states are too close to rank with confidence."], "on_the_method": {"known_error": "We have no test on magnets or on bands as narrow as its holes', whose masses depend strongly on the functional and the U, and whose real carriers often hop as small polarons."}}, "run_times": {"this_property": ["r²SCAN+U+rVV10 single point with band energies, 7 runs (18 atoms, 96 k-points, spin-polarised): from 14 s (bands at 1 k-point) to 5.6 min (bands at 320 k-points) on 16 vCPUs (Intel Xeon), summing to 18 min.", "BoltzTraP2, band interpolation and Boltzmann transport (18 atoms, 9 bands, 569 irreducible k-points): 15 s on 4 vCPUs (Intel Xeon).", "Together these used 4.7 vCPU-hours."]}}